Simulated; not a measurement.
{"material": "amorphous B₀.₆Si₀.₄O₁.₇ on monolayer MoS₂", "family": "amorphous insulators on monolayer channels", "design": {"channel": "MoS2", "host": "B", "guest": "Si", "share": 0.4, "nitrogen": 0}, "what": "one periodic stack of amorphous B₀.₆Si₀.₄O₁.₇ and monolayer MoS₂, with two interfaces", "formula": "Mo12B30H8O89S24Si20", "method": "A stack is periodic, with one perfect trigonal prismatic sheet of 12 formula units between the two faces of a film of the insulator. The film was melted and quenched alone by the learned potential PET-MAD, with every mass set to 25 u, and four hydrogens on each face, which extra anions balance (two H₂O in an oxide). Restraints kept it within 21 Å, the anions apart, and each hydrogen on an anion near its face. That potential, with D3's dispersion, laid the sheet on the film and set the stack's height. Then r²SCAN+rVV10 relaxed its atoms for up to about eight steps at Γ, and r²SCAN at one other k-point lined up the sheet and the film's middle by the potentials at their atoms. The insulator's edges are medians over 6 cells of the glass alone, which PET-MAD quenched and r²SCAN relaxed. They are from PBE0 with 1/ε∞ of exact exchange, in one snapshot of PET-MAD's zero-point and 300 K vibrations. The sheet is cut from the 2H crystal, as r²SCAN+rVV10 relaxes that. Its edges are the free sheet's in HSE06, each moved as spin–orbit coupling moves r²SCAN's. The code is our DFT code, but for the crystal, the spin–orbit shifts and the glass's ε∞, which are VASP's. VASP is version 6.6.1, in our patched build r9 for the channel, and its unpatched build for the permittivity. Stacks and cells of the glass are tested by their structures, with limits of our own, and those that fail are left out of the means. A stack fails if its film flew apart in the melt, if its film is polarised, if it holds a molecule of N₂, or if it partly crystallised. A cell of the glass fails for either of the last two reasons, and also counts as partly crystallised if neighbouring cations' bond-order vectors q₆ overlap by over 0.5 on average. One with a bond between two anions is also run in r²SCAN on 2×2×2 k-points, and fails unless it has a gap of at least 0.5 eV there. Any that fail several tests are counted under only one. The method's own check against measurements was made without these tests. A film counts as polarised if its ions' formal charges, such as −2 for O, add up to a dipole of over 15 e Å, or if its potential varies by over 1 eV with depth. That potential is r²SCAN's at the atoms, less the bulk glass's, averaged over each of six layers 3 Å deep, and without the part that the two surfaces share in the median of this design's films.", "check_against_measurements": {"summary": "This method failed its check, against 20 barriers for holes by photoemission on MoS₂ and WS₂ of one or more layers. A change of insulator was 1.31 eV off (root mean square), where 0.5 was allowed and predicting no change gives 1.28. The values were 1.0 eV off, and the worst, one each of TiO₂ and ZnO, 2.5 eV. Three changes of channel on silica were 0.95 eV off, against 0.57. Six conduction edges by internal photoemission were from 0.4 eV too low to 1.4 eV too high. These figures are from before hydrogen was tethered to the anions in the melt. The channel's gap, which the barrier for electrons subtracts, is unchecked, as are the density, the permittivity and the bonds.", "properties": {}}, "caveats": ["A stack has a gap if r²SCAN gives it over 0.3 eV at its one k-point. The others are averaged in, and the mean is unsound if they are the majority.", "By our own rule, a cell is partly crystallised if its cations' strongest Bragg peak is over half a perfect crystal's. Glassy ones have 0.15 to 0.4 of it, and some lie between.", "The hybrid's gaps of these glasses can miss those of real films by about 2 eV either way. Silica's is 9.9 eV against a measured 8.9 (Afanas'ev and Stesmans, 2000).", "The quick quench leaves defects in some films, such as molecules of water, or silicon with under four anions."], "caution": "Some of these results are doubtful; see the notes after them.", "this_stack": {"electron_barrier_ev": 3.92, "hole_barrier_ev": 4.48, "r2scan_gap_at_one_k_point_ev": 2.133}, "mean_of_all_stacks": {"electron_barrier_ev": 3.651, "hole_barrier_ev": 4.749, "percent_with_a_gap": 100.0}, "stacks_in_the_mean": "10 of 16", "partly_crystallised": false, "strongest_bragg_peak_of_the_cations": 0.207, "closest_pair_across_without_hydrogen": {"atoms": "S–O", "angstrom": 2.92}, "hydrogens_on_no_anion": 0, "oxygens_with_two_or_more_hydrogens": 0, "silicons_with_under_four_anions": 0, "quench_ps": 13.8, "structure_from_learned_potential": {"lattice_angstrom": [[11.0, 0.0, 0.0], [-5.5, 9.526, 0.0], [0.0, 0.0, 26.957]], "sites_fractional": [["Mo", 0.1557, 0.6645, 0.0635], ["S", 0.824, 0.3318, 0.0055], ["S", 0.8226, 0.3317, 0.121], ["Mo", 0.3231, 0.9981, 0.063], ["S", 0.9899, 0.6642, 0.0054], ["S", 0.9895, 0.6653, 0.121], ["Mo", 0.1564, 0.1642, 0.0635], ["S", 0.823, 0.8317, 0.0049], ["S", 0.8228, 0.832, 0.12], ["Mo", 0.3217, 0.4974, 0.0634], ["S", 0.9908, 0.1662, 0.0056], ["S", 0.9893, 0.1643, 0.1209], ["Mo", 0.4898, 0.8323, 0.0628], ["S", 0.1548, 0.4977, 0.0063], ["S", 0.1561, 0.4987, 0.1215], ["Mo", 0.4897, 0.3303, 0.0633], ["S", 0.1571, 0.9988, 0.0053], ["S", 0.1568, 0.9979, 0.1209], ["Mo", 0.656, 0.6644, 0.0626], ["S", 0.3228, 0.3311, 0.0063], ["S", 0.3233, 0.3312, 0.121], ["Mo", 0.8234, 0.9989, 0.0626], ["S", 0.4884, 0.6639, 0.0053], ["S", 0.4893, 0.6653, 0.1203], ["Mo", 0.6567, 0.165, 0.063], ["S", 0.322, 0.8307, 0.0055], ["S", 0.3229, 0.8323, 0.1206], ["Mo", 0.8236, 0.498, 0.0632], ["S", 0.4899, 0.1645, 0.0053], ["S", 0.4897, 0.164, 0.1208], ["Mo", 0.9902, 0.8315, 0.0629], ["S", 0.6565, 0.4971, 0.0055], ["S", 0.6564, 0.4982, 0.1206], ["Mo", 0.9895, 0.3316, 0.0638], ["S", 0.6572, 0.9994, 0.0051], ["S", 0.6578, 0.9993, 0.1202], ["B", 0.3131, 0.7199, 0.4185], ["B", 0.2602, 0.7439, 0.6483], ["O", 0.7343, 0.3788, 0.3947], ["O", 0.2283, 0.416, 0.529], ["O", 0.5924, 0.0999, 0.2616], ["O", 0.7679, 0.7765, 0.668], ["O", 0.8511, 0.6024, 0.4528], ["Si", 0.5254, 0.5831, 0.5799], ["O", 0.0387, 0.7591, 0.4014], ["O", 0.3768, 0.6066, 0.2493], ["Si", 0.5181, 0.7591, 0.2494], ["O", 0.959, 0.746, 0.6236], ["O", 0.1534, 0.8015, 0.3148], ["O", 0.6879, 0.9913, 0.7524], ["O", 0.2263, 0.3059, 0.2606], ["O", 0.3277, 0.8807, 0.6327], ["O", 0.136, 0.2848, 0.3416], ["O", 0.9876, 0.6906, 0.8352], ["O", 0.1498, 0.0611, 0.2681], ["Si", 0.0243, 0.3755, 0.7961], ["Si", 0.8039, 0.2513, 0.5083], ["O", 0.3504, 0.9176, 0.8851], ["O", 0.7427, 0.0835, 0.6698], ["B", 0.3171, 0.7803, 0.5029], ["B", 0.9166, 0.7234, 0.4258], ["O", 0.6767, 0.7315, 0.585], ["O", 0.9793, 0.1714, 0.6914], ["O", 0.9707, 0.3399, 0.4979], ["O", 0.8935, 0.4943, 0.5881], ["O", 0.9522, 0.0784, 0.3982], ["O", 0.547, 0.819, 0.3054], ["O", 0.3101, 0.8093, 0.4539], ["B", 0.6632, 0.9769, 0.702], ["O", 0.1537, 0.4629, 0.2865], ["Si", 0.9815, 0.9683, 0.2735], ["B", 0.4489, 0.6323, 0.7837], ["O", 0.0768, 0.3692, 0.8522], ["O", 0.3417, 0.3289, 0.8882], ["B", 0.7069, 0.9682, 0.4886], ["O", 0.2155, 0.6872, 0.2545], ["O", 0.1265, 0.877, 0.7764], ["B", 0.1006, 0.8713, 0.5408], ["O", 0.4541, 0.3094, 0.8151], ["O", 0.8701, 0.2516, 0.7819], ["O", 0.9427, 0.9755, 0.6019], ["O", 0.5927, 0.8653, 0.4642], ["O", 0.2503, 0.2625, 0.6987], ["O", 0.5288, 0.4768, 0.5388], ["O", 0.3105, 0.6956, 0.685], ["B", 0.4822, 0.9711, 0.2486], ["B", 0.6684, 0.6942, 0.635], ["O", 0.9403, 0.9026, 0.3288], ["Si", 0.0333, 0.9424, 0.7512], ["O", 0.2198, 0.6707, 0.3802], ["O", 0.6749, 0.0534, 0.338], ["O", 0.579, 0.4394, 0.4558], ["O", 0.385, 0.1329, 0.7338], ["O", 0.7368, 0.3443, 0.4907], ["B", 0.042, 0.6032, 0.8347], ["Si", 0.0389, 0.2469, 0.3907], ["O", 0.6414, 0.7342, 0.2268], ["Si", 0.8126, 0.3372, 0.6107], ["B", 0.254, 0.1967, 0.2619], ["Si", 0.3987, 0.2669, 0.7028], ["O", 0.5013, 0.407, 0.735], ["Si", 0.0946, 0.302, 0.4977], ["O", 0.5481, 0.5632, 0.6399], ["O", 0.3432, 0.1221, 0.8726], ["O", 0.2704, 0.5282, 0.9026], ["O", 0.0773, 0.1005, 0.7675], ["O", 0.6105, 0.1796, 0.7628], ["O", 0.133, 0.3645, 0.7583], ["O", 0.782, 0.225, 0.5672], ["B", 0.2382, 0.8076, 0.2774], ["Si", 0.0901, 0.689, 0.3602], ["O", 0.2551, 0.6387, 0.5132], ["O", 0.3856, 0.8842, 0.5368], ["B", 0.4793, 0.421, 0.7839], ["B", 0.551, 0.5148, 0.4892], ["O", 0.5247, 0.8402, 0.9069], ["B", 0.4677, 0.1174, 0.7677], ["O", 0.6669, 0.312, 0.6339], ["B", 0.4389, 0.8757, 0.8957], ["B", 0.3804, 0.2553, 0.8576], ["Si", 0.8704, 0.9184, 0.3793], ["O", 0.9011, 0.0601, 0.2678], ["O", 0.4868, 0.1202, 0.5889], ["O", 0.4342, 0.2504, 0.6464], ["O", 0.1056, 0.5908, 0.8766], ["O", 0.0279, 0.938, 0.6916], ["O", 0.408, 0.021, 0.8056], ["Si", 0.9441, 0.9937, 0.5416], ["Si", 0.7258, 0.4406, 0.4482], ["O", 0.9339, 0.3092, 0.3855], ["Si", 0.3544, 0.9651, 0.5807], ["Si", 0.8508, 0.3771, 0.3581], ["O", 0.3967, 0.6116, 0.5729], ["Si", 0.1109, 0.2273, 0.7282], ["O", 0.0271, 0.5248, 0.7931], ["O", 0.0751, 0.7346, 0.543], ["O", 0.73, 0.1009, 0.481], ["B", 0.2911, 0.5555, 0.5386], ["O", 0.5509, 0.8629, 0.6823], ["O", 0.504, 0.8803, 0.2195], ["Si", 0.7107, 0.1232, 0.7866], ["O", 0.9008, 0.8172, 0.7841], ["O", 0.4103, 0.6768, 0.421], ["B", 0.3681, 0.0237, 0.852], ["O", 0.0454, 0.155, 0.5255], ["O", 0.9095, 0.3188, 0.652], ["O", 0.1349, 0.6468, 0.6283], ["O", 0.552, 0.6349, 0.4764], ["B", 0.5223, 0.7264, 0.4532], ["O", 0.9617, 0.5383, 0.3428], ["O", 0.7082, 0.8714, 0.3686], ["B", 0.2467, 0.5834, 0.2632], ["O", 0.7918, 0.9403, 0.517], ["Si", 0.9265, 0.8641, 0.6446], ["B", 0.5295, 0.2263, 0.6228], ["O", 0.3882, 0.2287, 0.2548], ["O", 0.4678, 0.6648, 0.7351], ["O", 0.7659, 0.2856, 0.3095], ["O", 0.6782, 0.0808, 0.8443], ["B", 0.6445, 0.9168, 0.3369], ["O", 0.9326, 0.8487, 0.2312], ["O", 0.1367, 0.3056, 0.4398], ["O", 0.3507, 0.9378, 0.2648], ["B", 0.1714, 0.3497, 0.2966], ["B", 0.0014, 0.7849, 0.8006], ["O", 0.2187, 0.9772, 0.5625], ["B", 0.4427, 0.7432, 0.7023], ["O", 0.4046, 0.6991, 0.815], ["O", 0.8606, 0.8091, 0.4213], ["B", 0.1506, 0.4937, 0.8778], ["O", 0.0042, 0.8965, 0.5191], ["B", 0.8781, 0.1924, 0.6718], ["B", 0.6768, 0.1454, 0.3029], ["O", 0.4738, 0.5308, 0.8037], ["Si", 0.015, 0.6536, 0.5958], ["H", 0.8315, 0.7983, 0.2267], ["H", 0.3972, 0.1462, 0.258], ["H", 0.9092, 0.1045, 0.2363], ["H", 0.6054, 0.647, 0.2089], ["H", 0.6633, 0.9917, 0.8565], ["H", 0.2952, 0.274, 0.9173], ["H", 0.3034, 0.462, 0.8962], ["H", 0.4068, 0.6734, 0.8492]]}, "structure_after_r2scan": {"lattice_angstrom": [[11.0, 0.0, 0.0], [-5.5, 9.526, 0.0], [0.0, 0.0, 26.957]], "sites_fractional": [["Mo", 0.154, 0.6554, 0.0735], ["S", 0.8224, 0.3236, 0.015], ["S", 0.8202, 0.322, 0.1311], ["Mo", 0.3211, 0.9892, 0.0728], ["S", 0.988, 0.6556, 0.0152], ["S", 0.9876, 0.6561, 0.1313], ["Mo", 0.1541, 0.1551, 0.0731], ["S", 0.821, 0.8218, 0.0147], ["S", 0.8207, 0.823, 0.1305], ["Mo", 0.3207, 0.489, 0.0732], ["S", 0.9884, 0.1567, 0.0151], ["S", 0.9869, 0.1543, 0.131], ["Mo", 0.488, 0.8224, 0.0726], ["S", 0.1534, 0.4886, 0.0158], ["S", 0.1544, 0.4889, 0.1316], ["Mo", 0.4878, 0.3223, 0.0732], ["S", 0.1542, 0.9888, 0.015], ["S", 0.1544, 0.9886, 0.131], ["Mo", 0.6541, 0.6556, 0.0728], ["S", 0.3209, 0.3223, 0.0155], ["S", 0.3208, 0.322, 0.1312], ["Mo", 0.8211, 0.9891, 0.0722], ["S", 0.487, 0.655, 0.0147], ["S", 0.4878, 0.6559, 0.1305], ["Mo", 0.6546, 0.1565, 0.0724], ["S", 0.3202, 0.8214, 0.0152], ["S", 0.3219, 0.8229, 0.1308], ["Mo", 0.8214, 0.4894, 0.0732], ["S", 0.4874, 0.1563, 0.0149], ["S", 0.4881, 0.1553, 0.1309], ["Mo", 0.9878, 0.8223, 0.073], ["S", 0.6545, 0.4887, 0.0152], ["S", 0.6543, 0.4895, 0.1311], ["Mo", 0.9875, 0.3223, 0.0735], ["S", 0.6542, 0.9894, 0.0143], ["S", 0.6556, 0.9908, 0.1296], ["B", 0.3251, 0.712, 0.4141], ["B", 0.2635, 0.7378, 0.6342], ["O", 0.7438, 0.3671, 0.3826], ["O", 0.2142, 0.439, 0.5335], ["O", 0.6177, 0.072, 0.2584], ["O", 0.7416, 0.7234, 0.6563], ["O", 0.8584, 0.5888, 0.4425], ["Si", 0.5284, 0.5741, 0.5573], ["O", 0.0556, 0.7425, 0.3948], ["O", 0.3947, 0.5752, 0.2584], ["Si", 0.5374, 0.7249, 0.2577], ["O", 0.9895, 0.7743, 0.6287], ["O", 0.1769, 0.7879, 0.3092], ["O", 0.6802, 0.9988, 0.7399], ["O", 0.2606, 0.2869, 0.2732], ["O", 0.3281, 0.8763, 0.6209], ["O", 0.1539, 0.2703, 0.351], ["O", 0.9299, 0.6855, 0.8317], ["O", 0.1848, 0.0443, 0.2622], ["Si", 0.989, 0.3851, 0.7899], ["Si", 0.7916, 0.2607, 0.5045], ["O", 0.3529, 0.9721, 0.905], ["O", 0.7364, 0.1001, 0.6591], ["B", 0.3217, 0.801, 0.4946], ["B", 0.938, 0.7153, 0.4202], ["O", 0.6945, 0.6904, 0.5687], ["O", 0.9757, 0.1979, 0.6803], ["O", 0.9598, 0.3545, 0.4965], ["O", 0.8747, 0.5195, 0.5858], ["O", 0.9542, 0.0753, 0.4067], ["O", 0.5569, 0.7977, 0.3118], ["O", 0.3248, 0.813, 0.4441], ["B", 0.6601, 0.9877, 0.6896], ["O", 0.1655, 0.4321, 0.2895], ["Si", 0.0191, 0.9598, 0.2754], ["B", 0.4648, 0.6604, 0.7722], ["O", 0.0457, 0.3822, 0.8455], ["O", 0.3866, 0.4072, 0.8937], ["B", 0.7057, 0.9765, 0.4859], ["O", 0.2336, 0.6569, 0.2548], ["O", 0.0773, 0.8895, 0.7801], ["B", 0.0946, 0.8939, 0.5394], ["O", 0.4699, 0.3484, 0.8202], ["O", 0.8359, 0.2572, 0.7763], ["O", 0.913, 0.9636, 0.6041], ["O", 0.6046, 0.8744, 0.4565], ["O", 0.2353, 0.271, 0.7028], ["O", 0.5093, 0.4621, 0.5145], ["O", 0.3229, 0.6858, 0.6659], ["B", 0.5096, 0.9404, 0.2468], ["B", 0.6578, 0.6501, 0.6184], ["O", 0.0003, 0.9379, 0.3348], ["Si", 0.983, 0.9537, 0.755], ["O", 0.2324, 0.6511, 0.3761], ["O", 0.7142, 0.039, 0.334], ["O", 0.5843, 0.4432, 0.4331], ["O", 0.346, 0.1359, 0.7481], ["O", 0.7163, 0.3386, 0.4802], ["B", 0.9929, 0.6052, 0.8301], ["Si", 0.0486, 0.2426, 0.3968], ["O", 0.6604, 0.6917, 0.2415], ["Si", 0.794, 0.3603, 0.6067], ["B", 0.2898, 0.1807, 0.2665], ["Si", 0.3768, 0.2627, 0.7096], ["O", 0.4917, 0.4091, 0.7356], ["Si", 0.0823, 0.3155, 0.5039], ["O", 0.5209, 0.5355, 0.6176], ["O", 0.3825, 0.1931, 0.8888], ["O", 0.2229, 0.5384, 0.9021], ["O", 0.033, 0.1163, 0.7651], ["O", 0.5664, 0.1499, 0.7619], ["O", 0.1008, 0.3811, 0.7517], ["O", 0.7636, 0.248, 0.5633], ["B", 0.2614, 0.7842, 0.2733], ["Si", 0.1068, 0.6731, 0.3536], ["O", 0.2484, 0.6646, 0.5126], ["O", 0.3852, 0.9168, 0.5241], ["B", 0.4846, 0.4447, 0.7838], ["B", 0.5618, 0.5183, 0.4682], ["O", 0.4717, 0.8272, 0.8967], ["B", 0.4351, 0.1157, 0.7774], ["O", 0.6483, 0.3346, 0.6307], ["B", 0.4093, 0.8927, 0.9013], ["B", 0.4139, 0.3189, 0.8666], ["Si", 0.9052, 0.9246, 0.382], ["O", 0.9389, 0.0483, 0.262], ["O", 0.4785, 0.1316, 0.5884], ["O", 0.4134, 0.2237, 0.6564], ["O", 0.0598, 0.5966, 0.8715], ["O", 0.9631, 0.9301, 0.6963], ["O", 0.3889, 0.0483, 0.8224], ["Si", 0.9284, 0.0053, 0.5455], ["Si", 0.7266, 0.4335, 0.4336], ["O", 0.9488, 0.3077, 0.3852], ["Si", 0.3523, 0.9782, 0.5741], ["Si", 0.8684, 0.3656, 0.3508], ["O", 0.4327, 0.6443, 0.546], ["Si", 0.0885, 0.2442, 0.7243], ["O", 0.9831, 0.5305, 0.7878], ["O", 0.0604, 0.7546, 0.5398], ["O", 0.7289, 0.1089, 0.4788], ["B", 0.2955, 0.5811, 0.5308], ["O", 0.5594, 0.8684, 0.6677], ["O", 0.5352, 0.8445, 0.223], ["Si", 0.6867, 0.1129, 0.7798], ["O", 0.8528, 0.8342, 0.7897], ["O", 0.4198, 0.6672, 0.422], ["B", 0.3757, 0.076, 0.8696], ["O", 0.0218, 0.1739, 0.537], ["O", 0.892, 0.3417, 0.6476], ["O", 0.133, 0.6444, 0.6164], ["O", 0.6045, 0.6572, 0.4611], ["B", 0.5458, 0.7346, 0.447], ["O", 0.9784, 0.5254, 0.3343], ["O", 0.7423, 0.8533, 0.3647], ["B", 0.2623, 0.5531, 0.2672], ["O", 0.776, 0.9466, 0.5207], ["Si", 0.9022, 0.8499, 0.6448], ["B", 0.513, 0.2292, 0.6252], ["O", 0.4264, 0.2178, 0.2606], ["O", 0.4782, 0.6721, 0.7222], ["O", 0.7929, 0.2663, 0.3028], ["O", 0.6727, 0.0603, 0.8362], ["B", 0.6719, 0.8993, 0.3366], ["O", 0.9549, 0.8145, 0.2447], ["O", 0.1341, 0.3049, 0.4484], ["O", 0.3765, 0.9103, 0.2593], ["B", 0.1925, 0.3273, 0.3046], ["B", 0.9506, 0.7939, 0.8031], ["O", 0.2164, 0.9941, 0.5606], ["B", 0.4539, 0.7443, 0.6865], ["O", 0.4289, 0.7439, 0.7981], ["O", 0.9035, 0.8176, 0.423], ["B", 0.11, 0.5034, 0.8735], ["O", 0.0044, 0.9294, 0.519], ["B", 0.8688, 0.2139, 0.6633], ["B", 0.7073, 0.1247, 0.2981], ["O", 0.4843, 0.5624, 0.7978], ["Si", 0.0132, 0.6704, 0.5922], ["H", 0.8543, 0.7674, 0.2396], ["H", 0.438, 0.1371, 0.2563], ["H", 0.9398, 0.0735, 0.2277], ["H", 0.6278, 0.5924, 0.2389], ["H", 0.611, 0.9641, 0.8461], ["H", 0.356, 0.3695, 0.9268], ["H", 0.2703, 0.4853, 0.8956], ["H", 0.4268, 0.7309, 0.8338]]}, "definitions": "The barrier for holes is the channel's valence edge less the insulator's, and that for electrons is the insulator's conduction edge less the channel's. By our own rule, the glass's valence edge passes over one filled level for every 20 anions, which in oxides usually puts it 0.2 to 0.7 eV under the highest, and with nitrogen can put it further. Its conduction edge passes over up to as many empty levels that are spread over fewer than ten atoms.", "notes_on_the_results": {"caveats": ["The barriers rest on the dipoles of the film's faces, which the potential and the assumed amount of hydrogen set, and the standard errors leave that out. The potential feels no long-range field, and nothing keeps a film unpolarised. So a stack's barriers are for the film's middle, between faces whose own can differ by up to 1 eV in the stacks that count. An insulator that is grown on a sheet may meet it quite differently, and its screening of the sheet's gap isn't included."]}, "run_times": ["r²SCAN and HSE06 on the channel in our DFT code, 2 runs (3 to 12 atoms): 8 to 30 s each on 16 vCPUs (AMD EPYC, Intel Xeon).", "melt, quench and vibrations of the glass with PET-MAD, 6 runs (127 atoms): 986 to 2,256 s each on 4 vCPUs (AMD EPYC, Intel Xeon).", "r²SCAN relaxation of the glass in our DFT code, 6 runs (127 atoms): 187 to 671 s each on 16 vCPUs (AMD EPYC).", "levels of the glass in our DFT code, once with HSE06 and twice with dielectric-dependent PBE0, 6 runs (127 atoms): 265 to 367 s each on 16 vCPUs (AMD EPYC, Intel Xeon).", "melt and quench of the film with PET-MAD, 16 runs (147 atoms): 2,147 to 4,354 s each on 4 vCPUs (AMD EPYC).", "relaxation of the sheet on the film with PET-MAD and D3, 16 runs (183 atoms): 515 to 844 s each on 4 vCPUs (AMD EPYC).", "r²SCAN+rVV10 relaxation of the stack in our DFT code, 16 runs (183 atoms): 61 to 147 s each on 16 vCPUs (AMD EPYC, Intel Xeon)."]}